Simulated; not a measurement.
{"formula": "Cs2KEuF6", "space_group": "Fm-3m", "property": "band gap", "method": {"name": "HSE06, without phonons or spin–orbit coupling", "program": "dft", "known_error": "We have no test on trivalent europium, whose empty 4f level may set the gap, and in our tests on three chalcogenides of divalent europium, whose gaps start from 4f levels, HSE06 was 1 to 1.5 eV narrower than the measured gap."}, "notes": ["The least direct gap is taken within one spin.", "HSE06 with spin–orbit coupling isn't set up here for magnets.", "Spin–orbit coupling, which is left out, splits a partly filled f shell, and may change this gap markedly.", "The remaining notes are on the crystal's structure and ground state.", "r²SCAN puts Eu's filled 4f levels too high, which narrows the gap of a compound of divalent Eu or closes it, and its volume can be 5% too small. It also binds trivalent Eu too weakly, by about 0.6 eV for each Eu atom beyond its usual error, in our test against measurement.", "r²SCAN can choose the wrong magnetic order, or give one to a crystal that really has none."], "caution": "The crystal's structure or ground state is in some doubt; see the notes after the results.", "values": {"band_gap_eV": 5.3, "gap_type": "indirect, but nearly direct", "valence_top_at": "Γ", "conduction_bottom_at": "L", "least_direct_gap_eV": 5.33, "least_direct_gap_at": "Γ", "band_gap_with_spin_orbit_eV": null}, "structure": {"cell": {"a": 9.531}, "sites": [["Cs", "8c", 0.25, 0.25, 0.25], ["K", "4a", 0, 0, 0], ["Eu", "4b", 0.5, 0.5, 0.5], ["F", "24e", 0.2672, 0, 0]], "relaxed_in": "r²SCAN", "starting_structure": "a calculated one from the Alexandria database"}, "ground_state": {"method": "r²SCAN", "program": "dft", "energy_above_hull_meV_per_atom": 0, "band_gap_eV": 0.98, "magnetic_order": "ferromagnetic", "kind_of_order_is_decided_in_this_method": false}, "notes_on_the_results": {"notes": ["Both edges belong to the majority spin.", "The remaining notes are on the crystal's structure and ground state.", "Its Eu has a moment of about 6 μB, which marks it as trivalent, or nearly so. The real trivalent ion has no moment in its ground state, since its orbital moment, which is left out here, cancels its spin. r²SCAN also puts its one empty majority-spin 4f level at or just above the Fermi level, which closes any real gap or makes it far too narrow.", "The magnetic order is undecided, since the lowest states are too close to rank with confidence.", "A distortion to a lower symmetry strains the crystal by up to 0.3% and shifts atoms by up to 0.05 Å, which is averaged out in the structure that is given."]}, "run_times": {"this_property": ["HSE06 single point with band energies (10 atoms, 3×3×3 k-mesh, bands at 4 k-points, spin-polarised): 16 s on 16 vCPUs (AMD EPYC)."]}}